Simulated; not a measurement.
{"formula": "Sr(OH)I", "space_group": "C2/m", "property": "spin–orbit splittings at the band edges", "method": {"name": "r²SCAN with spin–orbit coupling", "program": "dft", "known_error": "In our tests on 11 semiconductors with no atom heavier than tellurium, r²SCAN's split-off energies were typically 5% under the measured ones (in Carrier and Wei, arXiv:cond-mat/0403409), while its gaps are usually too narrow, and its spin splittings have had only one test against measurement (Sakano et al., arXiv:1205.3005)."}, "notes": ["The bands, and so the gap, were made self-consistent with spin–orbit coupling, with no atom moved.", "The crystal has an inversion, which with time reversal keeps every level twofold, so no band's spins are split.", "Coordinates of k are in the reciprocal axes of the conventional cell.", "The remaining notes are on the crystal's structure and ground state.", "The gap in r²SCAN is typically 20 to 30% too narrow, by our tests.", "With spin–orbit coupling a gap in r²SCAN is usually too narrow, so it needn't be nearer the real one than the gap without."], "structure": {"cell": {"a": 12.159, "b": 4.409, "c": 7.538, "beta": 108.22}, "sites": [["Sr", "4i", 0.2014, 0, 0.2819], ["O", "4i", 0.3396, 0, 0.6027], ["H", "4i", 0.4206, 0, 0.6127], ["I", "4i", 0.1007, 0, 0.8052]], "relaxed_in": "r²SCAN", "starting_structure": "a calculated one from the Open Quantum Materials Database"}, "values": {"r²SCAN_gap_without_the_coupling_eV": 4.52, "r²SCAN_gap_with_the_coupling_eV": 4.35, "valence_top_at": "near k = (0.67, 0, −0.33)", "conduction_bottom_at": "Γ", "valence_spin_splitting_meV": 0, "valence_spin_splitting_coefficient_α_eV_Å": 0, "conduction_spin_splitting_meV": 0, "conduction_spin_splitting_coefficient_α_eV_Å": 0}, "ground_state": {"method": "r²SCAN", "program": "dft", "energy_above_hull_meV_per_atom": 0, "magnetic_order": "none"}, "notes_on_the_results": {"notes": ["Without the coupling, neither edge is a threefold level that lies clear of the other bands, so no split-off energy is given."]}, "run_times": {"this_property": ["r²SCAN+SOC single point with band energies (8 atoms, 50 k-points, with a search for the band edges over many further k-points): 6 s on 16 vCPUs (Intel Xeon)."]}}